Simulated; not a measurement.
{"formula": "HgPuV2O8", "space_group": "C2/m", "property": "Bader charges", "method": {"name": "r²SCAN+U (U = 1 eV on Pu and 1 eV on V), with Bader's analysis of the density", "program": "our DFT code", "known_error": "In our tests on over 100 crystals, our DFT code's and VASP's mean charges of an element differed by 0.01 e in the median, and by about 0.3 e at most, in perchlorates, where our DFT code's match a calculation with all the electrons."}, "notes": ["Sites are numbered by element in the order of the structure's list, and are given only where an element's atoms differ by 0.05 e or more.", "A Bader charge is not an oxidation state: in a salt it's usually smaller, and in an alloy it also counts how the atoms share the space.", "Our own script averages the atoms' charges, and gives any maximum of the density on a bond between two like atoms of a non-metal or metalloid to those atoms.", "The values leave out spin–orbit coupling.", "The remaining notes are on the crystal's structure and ground state.", "r²SCAN+U can choose the wrong magnetic order, or give one to a crystal that really has none."], "caution": "The crystal's structure or ground state is in some doubt; see the notes after the results.", "structure": {"cell": {"a": 9.04, "b": 5.863, "c": 7.729, "beta": 97.35}, "sites": [["Hg", "2a", 0, 0, 0], ["Pu", "2c", 0, 0, 0.5], ["V", "4i", 0.3354, 0, 0.2743], ["O", "4i", 0.2204, 0, 0.0814], ["O", "4i", 0.2365, 0, 0.4447], ["O", "8j", 0.0545, 0.258, 0.71]], "relaxed_in": "r²SCAN+U (U = 1 eV on Pu and 1 eV on V)", "starting_structure": "a calculated one from the Alexandria database"}, "values": {"mean_charges_e": {"Hg": 1.18, "Pu": 2.61, "V": 2.3, "O": -1.05}, "charges_of_unlike_sites_e": {"O1": -0.97, "O2": -1.04, "O3": -1.09}, "mean_basin_volumes_Å3": {"Hg": 22.4, "Pu": 16.3, "V": 7.7, "O": 17.2}}, "ground_state": {"method": "r²SCAN+U", "program": "our DFT code", "energy_above_hull_meV_per_atom": 28, "magnetic_order": "ferromagnetic", "kind_of_order_is_decided_in_this_method": false}, "notes_on_the_results": {"notes": ["The basins leave out 6% of the cell, where the density is under 0.001 electrons per bohr³.", "The remaining notes are on the crystal's structure and ground state.", "The ground state's moments on plutonium are the spins alone, without the orbital moments that spin–orbit coupling brings. The real moments on plutonium, and their order, may be quite different, or they may vanish.", "The magnetic order is undecided, since the lowest states are too close to rank with confidence.", "The gap depends on the order: in r²SCAN+U and on the same k-points, another state, with opposed spins and no net moment, has a gap that is 0.06 eV wider."]}, "run_times": {"this_property": ["Our DFT code, r²SCAN+U single point with Bader charges (12 atoms, 196 k-points, spin-polarised): 21 s on 16 vCPUs (AMD EPYC)."]}}